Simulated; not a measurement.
{"formula": "KBiCuCl6", "space_group": "C2", "property": "relaxed structure and formation energy", "method": {"name": "r²SCAN+U+rVV10 (U = 3 eV on Cu)", "program": "dft", "known_error": "On oxides, oxysalts and halides of mono- and divalent Cu in our tests, each left out of the fit of its elements' energies, it missed measured formation enthalpies by 0.02 eV per atom on average. Its competing phases and elements may have used any of our builds. Put on one zero, their energies agreed within 0.13 meV per atom in nine of ten, but about one magnetic run in fifty ended in another state."}, "notes": ["A learned potential took the relaxation's first steps, and DFT finished it. No distortion of lower symmetry was looked for, except any that an order of spins or orbitals brings, so the crystal may be unstable against one.", "The values with spin–orbit coupling rest on a further run, with no atom moved and the spins started along c. All the others leave it out. In our tests on four compounds of Pb, formation energies lay 0.12 eV per atom below measured enthalpies on average without the coupling, and 0.03 below with it.", "The hull is built from a list of measured and predicted phases of these elements, in the same method. Most of those were relaxed by a learned potential and then loosely by DFT, which in a few left the potential's cell as it was.", "The energies of the metals with a U, and of O₂, F₂ and Cl₂, each have a shift that is fitted to measured formation enthalpies.", "A label such as Cl1 counts that element's sites, in the structure's order.", "The formation energy is relative to bcc K, rhombohedral Bi, Cu's fitted energy and Cl₂'s fitted energy.", "Our list of phases has no other structure of this formula, so none was compared.", "In our tests on five chlorides and bromides, the gap in r²SCAN with a U was up to 1.5 eV too narrow.", "r²SCAN+U+rVV10 can choose the wrong magnetic order, or give one to a crystal that really has none.", "Where Cu is beyond divalent, the gap and the moments can be false: r²SCAN with a U gave both to LaCuO₃, whose films are paramagnetic metals (Wang et al., arXiv:2504.07369, 2025)."], "caution": "Some of these results are doubtful; see the notes after them.", "values": {"formation_energy_eV_per_atom": -1.241, "energy_above_hull_meV_per_atom": 49, "band_gap_eV": 1.25, "gap_is_direct": false, "least_direct_gap_eV": 1.35, "density_g_per_cm3": 3.37, "volume_Å3_per_atom": 28.69, "magnetic_order": "ferromagnetic", "kind_of_order_is_decided_in_this_method": false, "net_moment_μB_per_formula_unit": 1.0, "formation_energy_with_spin_orbit_eV_per_atom": -1.193, "band_gap_with_spin_orbit_eV": 1.22, "dimensions_of_bonding": 3, "is_polar": true, "nearest_neighbours_Å": {"Cu–Cl": 2.3, "Bi–Cl": 2.62, "K–Cl": 3.09}, "neighbours": {"K": "6 Cl (4 at 3.09 and 2 at 3.10 Å) [KCl₆ octahedron, angles 81 to 101°]", "Bi": "6 Cl (2 at 2.62, 2 at 2.75 and 2 at 2.80 Å) [BiCl₆ octahedron, angles 72 to 104°]", "Cu": "6 Cl (2 at 2.30, 2 at 2.33 and 2 at 2.83 Å) [CuCl₆ octahedron, uneven bonds, angles 86 to 98°]", "Cl1": "1 Cu at 2.30 Å, 1 Bi at 2.80 Å and 1 K at 3.09 Å", "Cl2": "1 Cu at 2.33 Å, 1 Bi at 2.75 Å (Cu–Cl–Bi 100°) and 1 K at 3.10 Å", "Cl3": "1 Bi at 2.62 Å, 1 Cu at 2.83 Å and 1 K at 3.09 Å"}, "shortest_distances_of_other_pairs_Å": {"Bi–Cu": 3.87}, "lowest_mixture_of_other_formulas": [{"formula": "K2BiCl5", "space_group": "Pnma", "share_of_atoms": 0.444, "formation_energy_eV_per_atom": -1.765, "structure_is_from": "Alexandria"}, {"formula": "CuCl2", "space_group": "C2/m", "share_of_atoms": 0.333, "formation_energy_eV_per_atom": -0.754, "structure_is_from": "the Materials Project"}, {"formula": "BiCl3", "space_group": "Cmc2_1", "share_of_atoms": 0.222, "formation_energy_eV_per_atom": -1.146, "structure_is_from": "our own calculations"}], "energy_above_that_mixture_meV_per_atom": 49}, "structure": {"cell": {"a": 6.944, "b": 11.274, "c": 6.614, "beta": 94.25}, "sites": [["K", "2a", 0, 0, 0], ["Bi", "2b", 0, 0.6631, 0.5], ["Cu", "2b", 0, 0.3197, 0.5], ["Cl", "4c", 0.1281, 0.4622, 0.7203], ["Cl", "4c", 0.1653, 0.1755, 0.6955], ["Cl", "4c", 0.1914, 0.8056, 0.7545]], "relaxed_in": "r²SCAN+U+rVV10 (U = 3 eV on Cu)", "before_relaxation": {"source": "a calculated one from the Alexandria database", "space_group": "C2", "cell": {"a": 7.195, "b": 11.381, "c": 6.949, "beta": 95.68}, "sites": [["K", "2a", 0, 0, 0], ["Bi", "2b", 0, 0.663, 0.5], ["Cu", "2b", 0, 0.3178, 0.5], ["Cl", "4c", 0.1208, 0.4591, 0.7143], ["Cl", "4c", 0.1709, 0.1747, 0.6791], ["Cl", "4c", 0.1794, 0.8021, 0.7546]]}}, "notes_on_the_results": {"notes": ["Another state ties with parallel spins, which are shown by convention.", "The lowest orders that were compared lie within 1 meV per magnetic atom of each other, so in this method the crystal would order only below about 10 K, if at all, unless other pairs of spins couple more strongly.", "Through its 6 Cl, Bi shares edges with 3 Cu. Through its 6 Cl, Cu shares edges with 3 Bi. That count leaves out K.", "The magnetic order is undecided, since the lowest states are too close to rank with confidence.", "The gap depends on the order: in r²SCAN+U+rVV10 and on the same k-points, another state, with opposed spins and no net moment, has a gap that is 0.08 eV wider.", "Occupations of the d shells' natural orbitals, out of 1 for each spin, with U = 3 eV on Cu: Cu, majority 1.00 × 3, 0.99 × 2 and minority 1.00 × 3, 0.99, 0.43.", "The electrons with a U may settle in several states, and this is the lowest that a search found in this cell.", "The band gap is indirect, from the zone-boundary point k = (0, 1, 0) to the zone-boundary point k = (0, 1, 0.5). Both edges of the gap belong to the minority spin. The least direct gap within one spin lies at the zone-boundary point k = (0, 1, 0). Here k is in the reciprocal axes of the conventional cell."]}, "run_times": {"relaxation_and_ground_state": ["The learned potential PET-MAD, first guess at the structure, which DFT may not use (9 atoms): 13 s on 4 vCPUs (Intel Xeon).", "r²SCAN+U+rVV10 single point, 9 runs (9 atoms): from 14 s (36 k-points, light settings) to 29 s (36 k-points, spin-polarised) on 4 vCPUs (Intel Xeon), summing to 3.0 min.", "r²SCAN+U+rVV10 single point, 8 runs (spin-polarised): from 5 s (18 atoms, 20 k-points, light settings) to 25 s (9 atoms, 180 k-points) on 16 vCPUs, summing to 94 s.", "r²SCAN+U+rVV10 search for the lowest filling of the orbitals, 2 runs (9 atoms, 12 k-points, spin-polarised, light settings): 18 to 33 s each on 4 vCPUs (Intel Xeon).", "r²SCAN+U+rVV10 relaxation (9 atoms, 36 k-points, spin-polarised, 7 steps): 9 s on 16 vCPUs (AMD EPYC).", "r²SCAN+U+rVV10 single point with band energies, 3 runs (9 atoms, 160 k-points, spin-polarised): from 24 s (bands at 35 k-points) to 29 s (bands at 102 k-points) on 16 vCPUs (Intel Xeon), summing to 77 s.", "r²SCAN+U+rVV10 single point with band energies (9 atoms, 3×3×3 k-mesh, bands at 15 k-points, spin-polarised): 29 s on 4 vCPUs (Intel Xeon).", "r²SCAN+U+rVV10+SOC single point with band energies (9 atoms, 3×3×3 k-mesh, bands at 15 k-points): 33 s on 16 vCPUs (Intel Xeon).", "Together these used 75 vCPU-minutes."]}}